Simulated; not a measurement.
{"formula": "Ba3P4O13", "space_group": "P-1", "property": "dielectric response", "method": {"name": "r²SCAN perturbation theory, at 0 K", "program": "dft", "known_error": "In our tests against measurements, in r²SCAN, electronic permittivities of main-group and closed-shell compounds were typically 4% too high (65 crystals), and static ones under 20 were 4% off (85, mostly measured at room temperature)."}, "notes": ["The indices and the reflectance, at normal incidence, hold well below the gap and above the vibrations, and the polarisability is by Clausius and Mossotti's relation. A single permittivity is a mean over directions, and the single index and the reflectance follow from the mean electronic permittivity. The principal indices are listed lowest first, and the birefringence is their spread.", "Tensors have x along a and y in the plane of a and b, and a Born tensor is that of the atom at its site's listed position, with a row for each direction of the field. An element's sites are numbered in the structure's order.", "The listed frequencies are harmonic, at Γ and transverse, with each degenerate set given once. Stability away from Γ wasn't calculated.", "The remaining notes are on the crystal's structure and ground state.", "The gap in r²SCAN is typically 20 to 30% too narrow, by our tests."], "structure": {"cell": {"a": 7.592, "b": 8.655, "c": 10.611, "alpha": 108.08, "beta": 104.58, "gamma": 102.47}, "sites": [["Ba", "1a", 0, 0, 0], ["Ba", "1f", 0.5, 0, 0.5], ["Ba", "2i", 0.1327, 0.221, 0.7287], ["Ba", "2i", 0.3492, 0.7695, 0.7707], ["P", "2i", 0.1626, 0.5413, 0.366], ["P", "2i", 0.1741, 0.2047, 0.3641], ["P", "2i", 0.3418, 0.8191, 0.1453], ["P", "2i", 0.3481, 0.4802, 0.1355], ["O", "2i", 0.0314, 0.8847, 0.7408], ["O", "2i", 0.0383, 0.5155, 0.7338], ["O", "2i", 0.1925, 0.4091, 0.439], ["O", "2i", 0.2021, 0.8363, 0.224], ["O", "2i", 0.2051, 0.1439, 0.4851], ["O", "2i", 0.2153, 0.3074, 0.0318], ["O", "2i", 0.2303, 0.715, 0.483], ["O", "2i", 0.3011, 0.6136, 0.0688], ["O", "2i", 0.3112, 0.5418, 0.283], ["O", "2i", 0.3114, 0.8841, 0.0267], ["O", "2i", 0.3245, 0.2027, 0.2947], ["O", "2i", 0.4421, 0.4983, 0.8221], ["O", "2i", 0.4489, 0.1035, 0.7558]], "relaxed_in": "r²SCAN", "starting_structure": "a measured one from the Crystallography Open Database"}, "values": {"static_permittivity": 10.9, "electronic_permittivity": 2.66, "ionic_permittivity": 8.23, "refractive_index": 1.63, "principal_refractive_indices": [1.619, 1.636, 1.641], "birefringence": 0.022, "reflectance_below_the_gap": 0.058, "electronic_polarisability_Å3_per_formula_unit": 25.9, "static_permittivity_tensor": [[8.4, -2.84, 2.06], [-2.84, 13.7, -3.7], [2.06, -3.7, 10.6]], "electronic_permittivity_tensor": [[2.67, 0, -0.01], [0, 2.69, -0.01], [-0.01, -0.01, 2.63]], "born_charges_e": [{"site": "Ba1", "mean": 2.71, "tensor": [[2.47, -0.09, 0.12], [-0.14, 2.76, 0.05], [0.22, 0.16, 2.9]]}, {"site": "Ba2", "mean": 2.66, "tensor": [[2.47, -0.12, 0.14], [-0.06, 2.57, 0.02], [0.26, 0.07, 2.93]]}, {"site": "Ba3", "mean": 2.75, "tensor": [[3.09, 0.16, -0.09], [0.13, 2.67, 0.01], [-0.2, -0.05, 2.49]]}, {"site": "Ba4", "mean": 2.75, "tensor": [[3.0, 0.14, -0.15], [0.17, 2.66, -0.1], [-0.17, -0.09, 2.59]]}, {"site": "P1", "mean": 3.51, "tensor": [[3.52, 0.01, 0.11], [0.01, 3.74, -0.2], [-0.53, 0.22, 3.26]]}, {"site": "P2", "mean": 3.38, "tensor": [[3.22, -0.12, -0.03], [-0.16, 3.74, 0.15], [0.13, -0.31, 3.18]]}, {"site": "P3", "mean": 3.4, "tensor": [[3.19, -0.17, -0.09], [-0.08, 3.73, 0.14], [0.08, -0.36, 3.28]]}, {"site": "P4", "mean": 3.6, "tensor": [[3.61, -0.07, -0.41], [-0.07, 3.73, -0.25], [-0.09, 0.39, 3.46]]}, {"site": "O1", "mean": -1.75, "tensor": [[-1.95, -0.06, -0.37], [-0.11, -1.5, -0.2], [-0.41, -0.09, -1.8]]}, {"site": "O2", "mean": -1.57, "tensor": [[-1.95, -0.1, -0.56], [-0.02, -1.54, -0.02], [-0.32, -0.12, -1.23]]}, {"site": "O3", "mean": -1.76, "tensor": [[-1.07, 0.52, 0.05], [0.56, -3.05, -0.04], [0.07, -0.05, -1.17]]}, {"site": "O4", "mean": -1.68, "tensor": [[-2.25, -0.13, 0.39], [-0.04, -1.26, 0.03], [0.35, 0.17, -1.54]]}, {"site": "O5", "mean": -1.72, "tensor": [[-1.42, 0.13, 0.09], [0.1, -1.67, 0.62], [0.12, 0.61, -2.06]]}, {"site": "O6", "mean": -1.65, "tensor": [[-1.17, -0.27, -0.09], [-0.37, -1.96, -0.49], [-0.24, -0.59, -1.8]]}, {"site": "O7", "mean": -1.64, "tensor": [[-1.18, -0.07, -0.01], [-0.13, -1.81, -0.45], [0, -0.47, -1.95]]}, {"site": "O8", "mean": -1.75, "tensor": [[-1.05, 0.53, 0.07], [0.55, -3.08, -0.09], [0, -0.13, -1.13]]}, {"site": "O9", "mean": -1.8, "tensor": [[-2.16, -0.25, 1.23], [-0.41, -1.11, 0.39], [1.2, 0.13, -2.14]]}, {"site": "O10", "mean": -1.74, "tensor": [[-1.43, 0.13, 0.06], [0.11, -1.67, 0.59], [0.07, 0.58, -2.12]]}, {"site": "O11", "mean": -1.63, "tensor": [[-2.24, -0.16, 0.4], [-0.05, -1.26, 0.04], [0.33, 0.16, -1.38]]}, {"site": "O12", "mean": -1.63, "tensor": [[-2.22, -0.09, -0.38], [0, -1.55, -0.01], [-0.27, -0.09, -1.12]]}, {"site": "O13", "mean": -1.74, "tensor": [[-2.02, -0.02, -0.34], [-0.11, -1.48, -0.15], [-0.4, -0.02, -1.72]]}], "infrared_active_frequencies_cm-1": [29, 47, 58, 78, 85, 90, 93, 100, 101, 113, 116, 121, 131, 138, 141, 144, 151, 158, 167, 169, 186, 190, 197, 204, 266, 305, 309, 325, 337, 343, 346, 369, 431, 432, 466, 484, 495, 501, 518, 525, 543, 552, 572, 590, 651, 713, 764, 898, 944, 996, 1010, 1035, 1077, 1091, 1101, 1126, 1138, 1150, 1213, 1232], "permittivity_that_each_adds": [3.21, 0.07, 0.1, 0.02, 0.03, 0.12, 0.55, 0.36, 0.16, 0.1, 0.17, 0.41, 0.02, 0.19, 0.35, 0.01, 0.24, 0.17, 0.11, 0.28, 0.39, 0.13, 0.0, 0.02, 0.0, 0.01, 0.01, 0.0, 0.0, 0.01, 0.01, 0.0, 0.02, 0.0, 0.11, 0.0, 0.11, 0.12, 0.06, 0.0, 0.01, 0.03, 0.0, 0.01, 0.0, 0.05, 0.01, 0.1, 0.01, 0.02, 0.01, 0.06, 0.09, 0.01, 0.0, 0.0, 0.05, 0.03, 0.06, 0.0], "other_optical_frequencies_cm-1": [49, 58, 70, 84, 91, 91, 99, 107, 114, 125, 126, 134, 141, 149, 152, 167, 173, 186, 188, 202, 208, 266, 306, 312, 328, 339, 348, 352, 371, 433, 438, 480, 483, 499, 506, 516, 526, 553, 561, 574, 592, 654, 726, 772, 893, 945, 999, 1010, 1044, 1086, 1089, 1103, 1123, 1146, 1164, 1214, 1221], "highest_polar_longitudinal_frequency_cm-1": 1265}, "ground_state": {"method": "r²SCAN", "program": "dft", "energy_above_hull_meV_per_atom": 1, "magnetic_order": "none"}, "notes_on_the_results": {"notes": ["Of the 8.23 that the ions add to the mean permittivity, 3.21 comes from the vibration at 29 cm⁻¹ (kinetic energy 53% Ba and 44% O). The polar vibrations' mean frequency, weighted by what each adds and taken over inverse squares, is 45 cm⁻¹.", "The lowest optical vibration's kinetic energy is 53% Ba and 44% O, and the highest one's 55% O and 45% P.", "The structure's symmetry forbids piezoelectricity."]}, "run_times": {"this_property": ["r²SCAN DFPT Γ-point phonons, permittivity and Born charges with their ground state (40 atoms, 18 k-points, further k-points of its own for the field's response): 2.6 min on 16 vCPUs (AMD EPYC)."]}}